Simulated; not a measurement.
{"formula": "NdCu4Ag", "space_group": "F-43m", "property": "Bader charges", "method": {"name": "r²SCAN, with Bader's analysis of the density", "program": "our DFT code", "known_error": "In our tests on ten compounds of lanthanides with 4f in the core, our DFT code's charge on the lanthanide was 0.03 to 0.08 e higher than VASP's, and no other element's differed by more."}, "notes": ["A Bader charge is not an oxidation state: in a salt it's usually smaller, and in an alloy it also counts how the atoms share the space.", "Our own script averages the atoms' charges, and gives any maximum of the density on a bond between two like atoms of a non-metal or metalloid to those atoms.", "Electrons between the atoms, as in an electride, count as an atom's unless the density has a maximum there.", "The remaining notes are on the crystal's structure and ground state.", "Nd is calculated as trivalent, with its 4f electrons held in the core, so their moment and levels are left out. Its PAW file is pslibrary's, regenerated with an added f projector that was set by agreement with VASP."], "structure": {"cell": {"a": 7.184}, "sites": [["Nd", "4a", 0, 0, 0], ["Cu", "16e", 0.6231, 0.6231, 0.6231], ["Ag", "4c", 0.25, 0.25, 0.25]], "relaxed_in": "r²SCAN", "starting_structure": "a calculated one from the Materials Project"}, "values": {"mean_charges_e": {"Nd": 1.46, "Cu": -0.27, "Ag": -0.38}, "mean_basin_volumes_Å3": {"Nd": 17.7, "Cu": 13.9, "Ag": 19.2}}, "ground_state": {"method": "r²SCAN", "program": "our DFT code", "energy_above_hull_meV_per_atom": 0, "magnetic_order_without_4f_moments": "none"}, "run_times": {"this_property": ["Our DFT code, r²SCAN single point with Bader charges (6 atoms, 1,024 k-points): 21 s on 4 vCPUs (AMD EPYC)."]}}